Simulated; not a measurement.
{"formula": "LaAg2Cl5", "space_group": "C2/c", "property": "relaxed structure and formation energy", "method": {"name": "r²SCAN+rVV10", "program": "dft"}, "notes": ["The hull is built from a list of measured and predicted phases of these elements, in the same method. Most of those were relaxed by a learned potential and then loosely by DFT, which in a few left the potential's cell as it was.", "In our tests the cohesive energies of 22 transition metals missed by 0.4 eV per atom on average, and a compound carries its elements' errors in proportion.", "A label such as Cl1 counts that element's sites, in the structure's order.", "The formation energy is relative to fcc Ag, double hcp La and Cl₂ molecules.", "Our list of phases has no other structure of this formula, so none was compared.", "r²SCAN+rVV10 puts Cu's and Ag's filled d levels too high, so such a compound's gap is typically 1 to 2 eV too narrow, and can close."], "values": {"formation_energy_eV_per_atom": -1.675, "energy_above_hull_meV_per_atom": 97, "cohesive_energy_eV_per_atom": 3.82, "band_gap_eV": 3.19, "gap_is_direct": false, "least_direct_gap_eV": 3.31, "density_g_per_cm3": 4.15, "volume_Å3_per_atom": 26.62, "magnetic_order": "none", "dimensions_of_bonding": 3, "is_polar": false, "nearest_neighbours_Å": {"Ag–Cl": 2.6, "La–Cl": 2.76}, "neighbours": {"Ag": "6 Cl at 2.60 to 3.05 Å [AgCl₆ octahedron, uneven bonds, angles 82 to 101°]", "La": "6 Cl (2 at 2.76, 2 at 2.80 and 2 at 2.83 Å) [LaCl₆ octahedron, angles 86 to 94°]", "Cl1": "2 La at 2.83 Å and 2 Ag at 3.05 Å", "Cl2": "3 Ag (1 at 2.72, 1 at 2.75 and 1 at 2.84 Å) and 1 La at 2.80 Å", "Cl3": "2 Ag at 2.60 and 2.64 Å and 1 La at 2.76 Å"}, "shortest_distances_of_other_pairs_Å": {"Ag–Ag": 3.63, "Ag–La": 3.83}, "lowest_mixture_of_other_formulas": [{"formula": "AgCl", "space_group": "Fm-3m", "share_of_atoms": 0.5, "formation_energy_eV_per_atom": -0.673, "structure_is_from": "the Materials Project"}, {"formula": "LaCl3", "space_group": "P6_3/m", "share_of_atoms": 0.5, "formation_energy_eV_per_atom": -2.871, "structure_is_from": "the Materials Project"}], "energy_above_that_mixture_meV_per_atom": 97}, "structure": {"cell": {"a": 12.919, "b": 7.037, "c": 10.064, "beta": 111.43}, "sites": [["Ag", "8f", 0.1168, 0.467, 0.191], ["La", "4a", 0, 0, 0], ["Cl", "4e", 0, 0.8155, 0.25], ["Cl", "8f", 0.0938, 0.3361, 0.4452], ["Cl", "8f", 0.2078, 0.1504, 0.1457]], "relaxed_in": "r²SCAN+rVV10", "before_relaxation": {"source": "a calculated one from the Alexandria database", "space_group": "C2/c", "cell": {"a": 13.375, "b": 7.382, "c": 10.313, "beta": 113.67}, "sites": [["Ag", "8f", 0.1247, 0.4376, 0.1913], ["La", "4a", 0, 0, 0], ["Cl", "4e", 0, 0.8446, 0.25], ["Cl", "8f", 0.079, 0.3327, 0.4461], ["Cl", "8f", 0.2119, 0.1277, 0.1469]]}}, "notes_on_the_results": {"notes": ["DFT reaches this structure both by itself and after a learned potential has taken the relaxation's first steps. No distortion of lower symmetry was looked for, except any that an order of spins or orbitals brings, so the crystal may be unstable against one.", "Through its 6 Cl, Ag shares a face with 1 Ag, edges with 1 Ag and 2 La, and corners with 4 Ag (Ag–Cl–Ag 129 to 131°) and 3 La. Through its 6 Cl, La shares edges with 4 Ag, and corners with 6 Ag and 2 La (La–Cl–La 125°).", "No moments survive from a start with parallel spins.", "The band gap is indirect, from the zone-boundary point k = (1, 0, 0) to Γ. The least direct gap lies at Γ. Here k is in the reciprocal axes of the conventional cell."], "on_the_method": {"known_error": "On compounds with a large volume per atom in our tests, it missed measured formation enthalpies by 0.06 eV per atom and volumes by 1.7% on average. Its competing phases and elements may have used any of our builds. Put on one zero, their energies agreed within 0.13 meV per atom in nine of ten, but about one magnetic run in fifty ended in another state."}}, "run_times": {"relaxation_and_ground_state": ["The learned potential PET-MAD, first guess at the structure, which DFT may not use (16 atoms): 10 s on 4 vCPUs (Intel Xeon).", "r²SCAN+rVV10 single point, 3 runs (16 atoms): from 8 s (3×3×3 k-mesh, spin-polarised) to 12 s (98 k-points) on 16 vCPUs (Intel Xeon), summing to 29 s.", "r²SCAN+rVV10 relaxation, 2 runs (16 atoms): 10 s (30 k-points, 7 steps) and 10 s (15 k-points, 6 steps) on 16 vCPUs.", "r²SCAN+rVV10 single point with band energies, 2 runs (16 atoms, 30 k-points): 6 s (bands at 10 k-points) and 19 s (bands at 73 k-points) on 16 vCPUs.", "Together these used 20 vCPU-minutes."]}}